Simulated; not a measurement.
{"formula": "Ce3BeCrS7", "space_group": "P6_3", "property": "a calculation that gave no result", "of": {"calculation": "the electrons' response", "settings": {"functional": "hse06"}}, "method": {"name": "the electrons' response in HSE06, for the crystal as relaxed in r²SCAN", "program": "dft"}, "notes": ["The remaining notes are on the crystal's structure and ground state.", "r²SCAN leaves the 4f electron of trivalent Ce at the Fermi level, which can make an insulator a metal. A partly filled 4f shell has several states in r²SCAN, and a calculation can end in one that is up to 0.1 eV per atom above the lowest.", "Beside the open 4f shell of trivalent Ce, Eu or Yb, the gap in r²SCAN usually opens at the 4f levels, and was 4 to 8 times too narrow in our tests on five oxides.", "r²SCAN can choose the wrong magnetic order, or give one to a crystal that really has none."], "caution": "The crystal's structure or ground state is in some doubt; see the notes after the results.", "structure": {"cell": {"a": 10.032, "c": 5.989}, "sites": [["Ce", "6c", 0.1442, 0.3905, 0], ["Be", "2b", "1/3", "2/3", 0.4126], ["Cr", "2a", 0, 0, 0.309], ["S", "2b", "1/3", "2/3", 0.7639], ["S", "6c", 0.0829, 0.2185, 0.5622], ["S", "6c", 0.1093, 0.5889, 0.2836]], "relaxed_in": "r²SCAN", "starting_structure": "a calculated one from the Materials Project"}, "ground_state": {"method": "r²SCAN", "program": "dft", "energy_above_hull_meV_per_atom": 23, "magnetic_order": "ferrimagnetic", "kind_of_order_is_decided_in_this_method": false}, "notes_on_the_results": {"notes": ["The electrons did not reach self-consistency.", "The remaining notes are on the crystal's structure and ground state.", "The magnetic order is undecided, since the lowest states are too close to rank with confidence.", "In its magnetic order, a distortion shifts atoms by up to 0.01 Å, which is averaged out in the structure that is given."]}, "run_times": {"this_calculation": ["HSE06 single point, with its SCF unconverged, 2 runs (24 atoms, 18 k-points, spin-polarised): 2.2 to 2.4 min each on 16 vCPUs."]}}